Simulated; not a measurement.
{"formula": "LiLuF4", "space_group": "I4_1/a", "property": "the bulk modulus, at the volume where the RPA's energy is least", "method": {"name": "the RPA on the bulk modulus, starting from the crystal as relaxed in r²SCAN", "program": "VASP 6.6.1; our DFT code", "in_general": "Exact exchange plus correlation in the random-phase approximation (RPA), on r²SCAN's orbitals (usually PBEsol's with Na), at five volumes, without vibrations. The ground state's method gives the curve's shape. Against measurements listed by Goldzak et al. (2022) and Levämäki et al. (2014), it missed on average by 2% for seven simple insulators, 4% for ten nonmagnetic transition metals and 7% for five soft metals. r²SCAN missed by 3, 8 and 6%. VASP gives the exchange and correlation energies, or our DFT code for a soft metal, and the other repeats them only in a separate check. Our own scripts choose the cells, combine and extrapolate the runs, and fit the curve.", "caveats": ["The error is judged from the energies' scatter and their changes with the settings, and from the error of the volume, on which a modulus depends steeply. It leaves out the RPA's own error."]}, "notes": ["VASP calculated the energy by the RPA, with exact exchange, on r²SCAN's orbitals, at 9.36, 10.35, 11.43, 12.64 and 13.96 Å³ per atom. The cell's shape changes as it does under a slight pressure in r²SCAN. At each volume, r²SCAN relaxed the atoms.", "The error is judged from the energies' scatter and their changes with the settings, and from the error of the volume, on which a modulus depends steeply. It leaves out the RPA's own error. The calculations went as far as 27 k-points, with reduced cutoffs on the finest mesh."], "caution": "Some of these results are doubtful; see the notes after them.", "values": {"bulk_modulus_by_the_RPA_in_GPa": null}, "structure": {"origin_choice": 2, "cell": {"a": 5.11, "c": 10.509}, "sites": [["Li", "4a", 0, 0.25, 0.125], ["Lu", "4b", 0, 0.25, 0.625], ["F", "16f", 0.1664, 0.033, 0.7943]], "relaxed_in": "r²SCAN", "starting_structure": "a guess, made by putting other elements into another crystal's structure, and relaxing or resizing it with learned potentials"}, "notes_on_the_results": {"notes": ["Bulk modulus by the RPA: 89 ± 20 GPa, at zero pressure and without vibrations. That is at 11.65 Å³ per atom, where its energy is least.", "This result is too unsure to count as a result, since its error is over 15% of the modulus.", "From the same cells r²SCAN gives 92 GPa, at its own 11.43 Å³ per atom, and 84 at the RPA's volume. The two methods' own moduli differ by no more than the error, so this doesn't settle which is the larger.", "At those volumes the RPA's energy lies 184, 36, 0, 19 and 81 meV per atom above the lowest of them, and r²SCAN's figures are 156, 36, 0, 30 and 110.", "r²SCAN's curve is scaled and tilted to fit the RPA's energies, which scatter about it by 8.4 meV per atom. The symmetry is kept, so nothing here tests whether the crystal is stable.", "VASP has no atomic dataset made for the empty states of Lu. In our tests with such datasets two programs differed more than usual, and the error allows for that."], "on_the_method": {"caveats": ["VASP has no atomic dataset made for the empty states of Lu. In our tests with such datasets two programs differed more than usual, and the error allows for that."]}}, "run_times": {"this_calculation": ["Our DFT code, r²SCAN relaxation in a fixed cell, 7 runs (12 atoms, 300 k-points): from 8 s to 25 s (both of those: 4 steps) on 16 vCPUs, summing to 89 s."]}}